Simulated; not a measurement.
{"formula": "CsK3ZnSb2", "space_group": "P6_3/mmc", "property": "spin–orbit splittings at the band edges", "method": {"name": "r²SCAN with spin–orbit coupling", "program": "dft", "known_error": "In our tests on 11 semiconductors with no atom heavier than tellurium, r²SCAN's split-off energies were typically 5% under the measured ones (in Carrier and Wei, arXiv:cond-mat/0403409), while its gaps are usually too narrow, and its spin splittings have had only one test against measurement (Sakano et al., arXiv:1205.3005)."}, "notes": ["The bands, and so the gap, were made self-consistent with spin–orbit coupling, with no atom moved.", "The crystal has an inversion, which with time reversal keeps every level twofold, so no band's spins are split.", "The remaining notes are on the crystal's structure and ground state.", "The gap in r²SCAN+rVV10 is typically 20 to 30% too narrow, by our tests."], "values": {"r²SCAN_gap_without_the_coupling_eV": 1.53, "r²SCAN_gap_with_the_coupling_eV": 1.44, "valence_top_at": "Γ", "conduction_bottom_at": "Γ", "valence_spin_splitting_meV": 0, "valence_spin_splitting_coefficient_α_eV_Å": 0, "conduction_spin_splitting_meV": 0, "conduction_spin_splitting_coefficient_α_eV_Å": 0}, "structure": {"cell": {"a": 6.124, "c": 17.377}, "sites": [["Cs", "2b", 0, 0, 0.25], ["K", "2a", 0, 0, 0], ["K", "4f", "1/3", "2/3", 0.5953], ["Zn", "2c", "1/3", "2/3", 0.25], ["Sb", "4f", "1/3", "2/3", 0.1076]], "relaxed_in": "r²SCAN+rVV10", "starting_structure": "a calculated one, made by putting other elements into a structure from the Materials Project or the Crystallography Open Database and relaxing it with the learned potential PET-OMat"}, "ground_state": {"method": "r²SCAN+rVV10", "program": "dft", "energy_above_hull_meV_per_atom": 3, "magnetic_order": "none"}, "notes_on_the_results": {"notes": ["Without the coupling, neither edge is a threefold level that lies clear of the other bands, so no split-off energy is given."]}, "run_times": {"this_property": ["r²SCAN single point, 2 runs (14 atoms): 8 s (32 k-points) and 12 s (108 k-points) on 4 vCPUs (AMD EPYC).", "r²SCAN single point with band energies (14 atoms, 32 k-points, bands at 41 k-points): 7 s on 16 vCPUs (AMD EPYC).", "r²SCAN single point with band energies (14 atoms, 32 k-points, bands at 12 k-points): 12 s on 4 vCPUs (AMD EPYC).", "r²SCAN+SOC single point with band energies (14 atoms, 32 k-points, with a search for the band edges over many further k-points): 9 s on 16 vCPUs (AMD EPYC).", "Together these used 6.4 vCPU-minutes."]}}